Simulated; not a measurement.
{"material": "La₃Se₄ on Si(001)", "family": "metallic compounds on silicon and germanium", "design": {"semiconductor": "Si", "face": "(001)", "contact": "La3Se4"}, "name": "La₃Se₄ on Si(001)", "semiconductor": "Si", "semiconductor_face": "(001)", "contact": "La3Se4", "contact_structure": "relaxed from COD 1537932", "contact_space_group": "I-43d", "spin": "none, so any magnetic order is left out", "terminating_element": null, "segregated_element": null, "method": "Periodic cells of alternating semiconductor and contact, each with two interfaces and its own orientation of the contact, which takes the strain. The learned potential PET-MAD chose each cell's endings and arrangement. Our DFT code then relaxed all but the semiconductor's middle in r²SCAN (PAW, 480 eV). A barrier joins r²SCAN's Fermi level to the bulk's HSE06 band edges through the electrostatic potential in that middle, with spin–orbit coupling in the valence edge. It and the interface energy are means of the cell's two interfaces. The interface energy is against the bulk semiconductor and the strained contact, whose strain energy is the learned potential's, at the chemical potentials given, which are in the middle of any range that is left free, and against the pure element for any added atoms. That with no reservoir has each cell at the potentials that favour it least, of those that the two crystals allow. A relaxation has settled once its forces are under 0.12 eV/Å and the next step promises under 0.03 eV, or once they are under 0.35 eV/Å and two steps have gained under 0.03 eV.", "check_against_measurements": {"summary": "This method failed its comparison with measurements on such contacts. Against published barriers of 12 compound contacts on Si and Ge, half of them sputtered nitrides and most with one reading, it was 0.30 eV off (root mean square). The difference between two contacts was 0.36 eV off, which is worse than the 0.26 eV of predicting none, and had the right sign in only 7 of 18 pairs that differ by 0.2 eV or more. Three of the nitrides, including the worst miss, had an amorphous layer at the interface, which the calculation lacks, but it fails without them too. SiGe and interface energies are unchecked. So these values are this method's, and aren't known to be a real contact's.", "properties": {}}, "notes": ["every interface is clean and at 0 K; the search lets the outer 3 to 4 Å of each crystal mix, which for a reactive metal can take up most or all of the contact, as that may be only 11 Å thick", "the search is short and can miss the lowest arrangement, and the barriers have no image lowering or band bending", "the k-mesh is shifted to leave out the zone's centre, so states at a band's very edge aren't sampled; a negative barrier means that the Fermi level lies in the band, and its size is rough", "VASP supplied the band edges' small steps from the k-mesh to the true extrema, and the spin–orbit shift"], "caution": "Some of these results are doubtful; see the notes after them.", "electron_barrier_eV": 0.15, "hole_barrier_eV": 0.97, "hse06_band_gap_eV": 1.12, "interface_energy_J_per_m2": 0.95, "interface_energy_with_no_reservoir_J_per_m2": 1.41, "values_are": "means over the cells", "cells_without_a_result": 0, "barrier_standard_error_eV": 0.1, "barrier_standard_error_is": "from the 0.14 eV by which such a contact's cells usually scatter", "chemical_potentials_against_the_elements_eV": {"Si": 0.0, "La": -2.69, "Se": -2.02}, "cells": [{"contact_face": "(110)", "contact_strains_percent": [5.9, -4.6], "area_angstrom2": 118.4, "formula": "La24Se35Si152", "electron_barrier_eV": 0.17, "hole_barrier_eV": 0.95, "interface_energy_J_per_m2": 0.94, "rough_electron_barriers_at_the_semiconductors_upper_and_lower_faces_from_the_field_in_its_middle_eV": [0.1, 0.24], "k_mesh": [4, 2, 1], "largest_force_eV_per_angstrom": 0.065, "relaxation_settled": true, "thickest_mixed_layer_angstrom": 0.0, "contact_atoms": 59, "contact_atoms_over_3.6_angstrom_from_the_semiconductors": 40, "structure_from_the_learned_potential": {"lattice_angstrom": [[-7.693, 0.0, 0.0], [-3.846, -15.386, 0.0], [1.831, -5.177, 40.657]], "species": ["Se", "Se", "Se", "Se", "La", "La", "Se", "Se", "Se", "La", "Se", "La", "La", "Se", "La", "Se", "Se", "Se", "Si", "Si", "Si", "Si", "Si", "Si", "Si", "Si", "Si", "Si", "Si", "Si", "Si", "Si", "Si", "Si", "Si", "Si", "Si", "Si", "Si", "Si", "Si", "Si", "Si", "Si", "Si", "Si", "Si", "Si", "Si", "Si", "Si", "Si", "Si", "Si", "Si", "Si", "Si", "Si", "Si", "Si", "Si", "Si", "Si", "Si", "Si", "Si", "Si", "Si", "Si", "Si", "Si", "Si", "Si", "Si", "Si", "Si", "Si", "Si", "Si", "Si", "Si", "Si", "Si", "Si", "Si", "Si", "Si", "Si", "Si", "Si", "Si", "Si", "Si", "Si", "Si", "Si", "Si", "Si", "Si", "Si", "Si", "Si", "Si", "Si", "Si", "Si", "Si", "Si", "Si", "Si", "Si", "Si", "Si", "Si", "Si", "Si", "Si", "Si", "Si", "Si", "Si", "Si", "Si", "Si", "Si", "Si", "Si", "Si", "Si", "Si", "Si", "Si", "Si", "Si", "Si", "Si", "Si", "Si", "Si", "Si", "Si", "Si", "Si", "Si", "Si", "Si", "Si", "Si", "Si", "Si", "Si", "Si", "Si", "Si", "Si", "Si", "Si", "Si", "Si", "Si", "Si", "Si", "Si", "Si", "Si", "Si", "Si", "Si", "Si", "Si", "Se", "Se", "Se", "La", "Se", "La", "Se", "La", "La", "Se", "Se", "La", "La", "Se", "Se", "Se", "Se", "La", "La", "Se", "Se", "La", "La", "Se", "Se", "La", "La", "Se", "Se", "Se", "Se", "La", "La", "Se", "Se", "La", "La", "Se", "Se", "La", "La"], "cartesian_positions_angstrom": [[-2.286, -9.125, -17.938], [-4.464, -1.486, -17.902], [-9.432, -13.263, -17.846], [-3.718, -5.469, -17.744], [-4.268, -11.739, -17.055], [-6.404, -3.973, -17.146], [-5.721, -14.478, -17.068], [-7.427, -6.773, -16.992], [-4.909, -9.078, -16.04], [-2.287, -2.285, -16.002], [-7.232, -1.394, -15.875], [-7.806, -9.488, -15.647], [-8.198, -14.29, -15.236], [-9.789, -11.774, -14.825], [-3.725, -6.671, -14.866], [-4.979, -4.016, -14.659], [-1.343, -4.652, -14.57], [-6.151, -12.031, -14.691], [-2.01, -0.712, -13.133], [-5.69, -0.614, -12.966], [-5.888, -8.303, -12.984], [-9.586, -8.38, -12.986], [-1.82, -3.2, -12.764], [-5.626, -3.006, -12.689], [-9.695, -10.789, -12.72], [-5.885, -10.764, -12.745], [-0.038, -0.139, -11.8], [-3.802, -0.167, -11.596], [-3.881, -7.858, -11.672], [-7.589, -3.697, -11.539], [-7.736, -7.817, -11.577], [-3.939, -11.417, -11.56], [-3.75, -3.724, -11.474], [-7.764, -11.425, -11.504], [-3.877, -13.52, -10.431], [-7.689, -5.772, -10.355], [-7.679, -13.504, -10.351], [-3.849, -5.817, -10.353], [-7.64, -1.839, -10.13], [-3.895, -9.605, -10.086], [-3.759, -1.906, -10.024], [-7.748, -9.595, -10.048], [-9.637, -13.484, -8.986], [-5.758, -13.469, -8.951], [-1.922, -5.777, -8.946], [-5.771, -5.783, -8.942], [-5.732, -1.893, -8.77], [-1.836, -1.902, -8.738], [-5.807, -9.6, -8.75], [-9.668, -9.604, -8.744], [-5.765, -3.875, -7.508], [-9.637, -11.594, -7.512], [-1.911, -3.884, -7.493], [-9.606, -15.335, -7.486], [-5.77, -11.578, -7.498], [-5.743, -15.334, -7.472], [-5.778, -7.649, -7.472], [-1.936, -7.648, -7.476], [-3.834, 0.021, -6.125], [-7.704, -11.562, -6.14], [-7.702, -7.676, -6.119], [0.019, 0.021, -6.114], [-3.852, -11.56, -6.127], [-3.854, -7.673, -6.115], [-3.843, -3.859, -6.132], [-7.683, -3.867, -6.128], [-7.693, -13.462, -4.76], [-7.693, -9.616, -4.76], [-7.693, -5.77, -4.76], [-3.846, -13.462, -4.76], [-3.846, -9.616, -4.76], [-3.846, -5.77, -4.76], [-3.846, -1.923, -4.76], [-7.693, -1.923, -4.76], [-1.923, -1.923, -3.4], [-5.77, -13.462, -3.4], [-5.77, -9.616, -3.4], [-5.77, -1.923, -3.4], [-9.616, -13.462, -3.4], [-9.616, -9.616, -3.4], [-1.923, -5.77, -3.4], [-5.77, -5.77, -3.4], [-1.923, 0.0, -2.04], [-5.77, -11.539, -2.04], [-5.77, -7.693, -2.04], [-5.77, 0.0, -2.04], [-9.616, -11.539, -2.04], [-9.616, -7.693, -2.04], [-1.923, -3.846, -2.04], [-5.77, -3.846, -2.04], [-7.693, -3.846, -0.68], [0.0, 0.0, -0.68], [-3.846, -11.539, -0.68], [-3.846, -3.846, -0.68], [-3.846, 0.0, -0.68], [-7.693, -11.539, -0.68], [-7.693, -7.693, -0.68], [-3.846, -7.693, -0.68], [-7.693, -1.923, 0.68], [-3.846, -13.462, 0.68], [-3.846, -9.616, 0.68], [-3.846, -1.923, 0.68], [-7.693, -13.462, 0.68], [-7.693, -9.616, 0.68], [-7.693, -5.77, 0.68], [-3.846, -5.77, 0.68], [-5.77, -5.77, 2.04], [-5.77, -1.923, 2.04], [-9.616, -13.462, 2.04], [-1.923, -5.77, 2.04], [-1.923, -1.923, 2.04], [-5.77, -13.462, 2.04], [-5.77, -9.616, 2.04], [-9.616, -9.616, 2.04], [-5.77, -3.846, 3.4], [-5.77, 0.0, 3.4], [-9.616, -11.539, 3.4], [-1.923, -3.846, 3.4], [-1.923, 0.0, 3.4], [-5.77, -11.539, 3.4], [-5.77, -7.693, 3.4], [-9.616, -7.693, 3.4], [-3.846, -7.693, 4.76], [-3.846, -3.846, 4.76], [-3.846, 0.0, 4.76], [-7.693, -7.693, 4.76], [-7.693, -3.846, 4.76], [0.0, 0.0, 4.76], [-3.846, -11.539, 4.76], [-7.693, -11.539, 4.76], [-3.862, -5.776, 6.106], [-3.812, -1.922, 6.112], [-7.651, -13.443, 6.124], [-7.706, -5.785, 6.137], [-7.729, -1.926, 6.115], [-3.875, -13.454, 6.117], [-3.845, -9.624, 6.133], [-7.682, -9.62, 6.156], [-5.77, -1.939, 7.378], [-9.613, -13.411, 7.39], [-5.763, -5.894, 7.479], [-1.967, -5.721, 7.482], [-9.627, -9.547, 7.515], [-5.744, -9.71, 7.533], [-1.929, -1.916, 7.56], [-5.756, -13.438, 7.569], [-9.606, -15.359, 8.654], [-5.779, -3.894, 8.679], [-9.593, -11.525, 8.792], [-2.002, -7.586, 8.888], [-5.729, -7.829, 8.913], [-5.777, -15.36, 8.932], [-1.994, -3.857, 8.937], [-5.686, -11.559, 9.044], [-7.639, -3.941, 10.105], [-11.427, -15.275, 10.114], [-7.728, -7.675, 10.153], [-7.807, -15.364, 10.158], [-4.011, -3.937, 10.22], [-7.753, -11.558, 10.245], [-3.85, -7.742, 10.417], [-3.64, -11.511, 10.401], [-7.119, -1.914, 11.13], [-4.711, -1.934, 11.231], [-7.063, -5.819, 11.425], [-8.305, -9.584, 11.388], [-8.348, -13.499, 11.485], [-4.617, -5.775, 11.606], [-10.813, -13.537, 11.642], [-3.07, -9.604, 11.848], [-6.625, -9.51, 13.054], [-0.371, -1.807, 13.237], [-4.48, -2.034, 13.496], [-4.782, -11.831, 13.659], [-7.136, -13.828, 13.501], [-6.506, -4.332, 13.947], [-9.149, -6.692, 14.163], [-4.204, -7.501, 14.228], [-9.955, -15.019, 14.307], [-9.714, -11.962, 15.294], [-3.833, -4.498, 15.582], [-8.294, -9.226, 15.478], [-2.403, -1.666, 15.508], [-5.674, -10.602, 16.26], [-4.709, -14.404, 16.08], [-7.59, -3.042, 16.457], [-6.443, -6.737, 16.236], [-7.38, -13.045, 17.029], [-1.57, -5.597, 17.04], [-4.786, -0.456, 16.949], [-2.991, -8.41, 17.149], [-3.409, -11.58, 17.893], [-5.34, -4.034, 18.033], [-8.124, -10.325, 18.643], [-2.395, -2.536, 18.619], [-7.622, -0.51, 18.665], [-5.717, -8.251, 18.69], [-9.468, -13.594, 19.423], [-3.707, -5.961, 19.542], [-5.63, -13.516, 19.45], [-7.548, -5.891, 19.544], [-3.686, -0.478, 20.385], [-9.563, -8.277, 20.377], [-4.265, -10.241, 20.411], [-6.129, -2.452, 20.394], [-7.273, -11.663, 21.285], [-1.535, -3.956, 21.12], [-6.894, -8.39, 21.827], [-0.958, -0.608, 21.849], [-3.428, -13.139, 21.932], [-5.438, -5.48, 22.073]]}, "structure_relaxed_in_r2scan": {"lattice_angstrom": [[-7.693, 0.0, 0.0], [-3.846, -15.386, 0.0], [1.829, -5.178, 40.655]], "species": ["Se", "Se", "Se", "Se", "La", "La", "Se", "Se", "Se", "La", "Se", "La", "La", "Se", "La", "Se", "Se", "Se", "Si", "Si", "Si", "Si", "Si", "Si", "Si", "Si", "Si", "Si", "Si", "Si", "Si", "Si", "Si", "Si", "Si", "Si", "Si", "Si", "Si", "Si", "Si", "Si", "Si", "Si", "Si", "Si", "Si", "Si", "Si", "Si", "Si", "Si", "Si", "Si", "Si", "Si", "Si", "Si", "Si", "Si", "Si", "Si", "Si", "Si", "Si", "Si", "Si", "Si", "Si", "Si", "Si", "Si", "Si", "Si", "Si", "Si", "Si", "Si", "Si", "Si", "Si", "Si", "Si", "Si", "Si", "Si", "Si", "Si", "Si", "Si", "Si", "Si", "Si", "Si", "Si", "Si", "Si", "Si", "Si", "Si", "Si", "Si", "Si", "Si", "Si", "Si", "Si", "Si", "Si", "Si", "Si", "Si", "Si", "Si", "Si", "Si", "Si", "Si", "Si", "Si", "Si", "Si", "Si", "Si", "Si", "Si", "Si", "Si", "Si", "Si", "Si", "Si", "Si", "Si", "Si", "Si", "Si", "Si", "Si", "Si", "Si", "Si", "Si", "Si", "Si", "Si", "Si", "Si", "Si", "Si", "Si", "Si", "Si", "Si", "Si", "Si", "Si", "Si", "Si", "Si", "Si", "Si", "Si", "Si", "Si", "Si", "Si", "Si", "Si", "Si", "Se", "Se", "Se", "La", "Se", "La", "Se", "La", "La", "Se", "Se", "La", "La", "Se", "Se", "Se", "Se", "La", "La", "Se", "Se", "La", "La", "Se", "Se", "La", "La", "Se", "Se", "Se", "Se", "La", "La", "Se", "Se", "La", "La", "Se", "Se", "La", "La"], "cartesian_positions_angstrom": [[-2.314, -9.153, -17.968], [-4.473, -1.515, -17.907], [-9.43, -13.286, -17.849], [-3.714, -5.489, -17.731], [-4.26, -11.733, -17.075], [-6.39, -3.998, -17.156], [-5.698, -14.473, -17.072], [-7.451, -6.787, -17.001], [-4.924, -9.087, -16.038], [-2.314, -2.317, -15.971], [-7.253, -1.452, -15.887], [-7.806, -9.472, -15.589], [-8.169, -14.266, -15.191], [-9.79, -11.757, -14.82], [-3.716, -6.682, -14.85], [-4.964, -4.007, -14.656], [-1.343, -4.689, -14.549], [-6.131, -12.027, -14.684], [-2.019, -0.722, -13.14], [-5.691, -0.604, -12.99], [-5.897, -8.277, -12.983], [-9.577, -8.367, -12.971], [-1.836, -3.21, -12.749], [-5.634, -2.99, -12.676], [-9.69, -10.779, -12.697], [-5.875, -10.739, -12.729], [-0.036, -0.148, -11.803], [-3.806, -0.162, -11.605], [-3.893, -7.854, -11.658], [-7.594, -3.704, -11.538], [-7.728, -7.806, -11.568], [-3.936, -11.427, -11.542], [-3.762, -3.719, -11.466], [-7.753, -11.423, -11.493], [-3.882, -13.535, -10.429], [-7.687, -5.766, -10.344], [-7.675, -13.512, -10.348], [-3.851, -5.812, -10.355], [-7.646, -1.836, -10.133], [-3.889, -9.596, -10.083], [-3.76, -1.885, -10.021], [-7.748, -9.58, -10.042], [-9.638, -13.491, -8.992], [-5.758, -13.473, -8.951], [-1.921, -5.777, -8.947], [-5.77, -5.782, -8.938], [-5.738, -1.893, -8.777], [-1.839, -1.905, -8.738], [-5.804, -9.604, -8.75], [-9.665, -9.613, -8.74], [-5.767, -3.872, -7.511], [-9.638, -11.603, -7.514], [-1.911, -3.886, -7.495], [-9.605, -15.338, -7.488], [-5.768, -11.584, -7.501], [-5.744, -15.337, -7.473], [-5.78, -7.65, -7.474], [-1.934, -7.649, -7.478], [-3.835, 0.021, -6.124], [-7.703, -11.562, -6.141], [-7.702, -7.676, -6.116], [0.018, 0.022, -6.115], [-3.851, -11.561, -6.127], [-3.854, -7.673, -6.117], [-3.843, -3.859, -6.135], [-7.683, -3.869, -6.128], [-7.693, -13.462, -4.76], [-7.693, -9.616, -4.76], [-7.693, -5.77, -4.76], [-3.846, -13.462, -4.76], [-3.846, -9.616, -4.76], [-3.846, -5.77, -4.76], [-3.846, -1.923, -4.76], [-7.693, -1.923, -4.76], [-1.923, -1.923, -3.4], [-5.77, -13.462, -3.4], [-5.77, -9.616, -3.4], [-5.77, -1.923, -3.4], [-9.616, -13.462, -3.4], [-9.616, -9.616, -3.4], [-1.923, -5.77, -3.4], [-5.77, -5.77, -3.4], [-1.923, 0.0, -2.04], [-5.77, -11.539, -2.04], [-5.77, -7.693, -2.04], [-5.77, 0.0, -2.04], [-9.616, -11.539, -2.04], [-9.616, -7.693, -2.04], [-1.923, -3.846, -2.04], [-5.77, -3.846, -2.04], [-7.693, -3.846, -0.68], [0.0, 0.0, -0.68], [-3.846, -11.539, -0.68], [-3.846, -3.846, -0.68], [-3.846, 0.0, -0.68], [-7.693, -11.539, -0.68], [-7.693, -7.693, -0.68], [-3.846, -7.693, -0.68], [-7.693, -1.923, 0.68], [-3.846, -13.462, 0.68], [-3.846, -9.616, 0.68], [-3.846, -1.923, 0.68], [-7.693, -13.462, 0.68], [-7.693, -9.616, 0.68], [-7.693, -5.77, 0.68], [-3.846, -5.77, 0.68], [-5.77, -5.77, 2.04], [-5.77, -1.923, 2.04], [-9.616, -13.462, 2.04], [-1.923, -5.77, 2.04], [-1.923, -1.923, 2.04], [-5.77, -13.462, 2.04], [-5.77, -9.616, 2.04], [-9.616, -9.616, 2.04], [-5.77, -3.846, 3.4], [-5.77, 0.0, 3.4], [-9.616, -11.539, 3.4], [-1.923, -3.846, 3.4], [-1.923, 0.0, 3.4], [-5.77, -11.539, 3.4], [-5.77, -7.693, 3.4], [-9.616, -7.693, 3.4], [-3.846, -7.693, 4.76], [-3.846, -3.846, 4.76], [-3.846, 0.0, 4.76], [-7.693, -7.693, 4.76], [-7.693, -3.846, 4.76], [0.0, 0.0, 4.76], [-3.846, -11.539, 4.76], [-7.693, -11.539, 4.76], [-3.866, -5.776, 6.108], [-3.806, -1.919, 6.11], [-7.653, -13.441, 6.122], [-7.703, -5.784, 6.141], [-7.725, -1.925, 6.119], [-3.883, -13.454, 6.116], [-3.844, -9.625, 6.132], [-7.688, -9.619, 6.156], [-5.758, -1.94, 7.385], [-9.618, -13.409, 7.389], [-5.762, -5.885, 7.492], [-1.967, -5.726, 7.483], [-9.632, -9.542, 7.52], [-5.745, -9.692, 7.528], [-1.925, -1.921, 7.56], [-5.763, -13.434, 7.571], [-9.604, -15.356, 8.652], [-5.77, -3.888, 8.693], [-9.614, -11.52, 8.789], [-2.003, -7.585, 8.896], [-5.733, -7.824, 8.919], [-5.776, -15.36, 8.922], [-1.985, -3.858, 8.928], [-5.698, -11.548, 9.036], [-7.631, -3.965, 10.101], [-11.425, -15.277, 10.112], [-7.722, -7.653, 10.152], [-7.804, -15.36, 10.159], [-3.99, -3.943, 10.222], [-7.767, -11.537, 10.233], [-3.858, -7.719, 10.413], [-3.656, -11.5, 10.393], [-7.12, -1.928, 11.127], [-4.703, -1.932, 11.223], [-7.097, -5.819, 11.463], [-8.317, -9.561, 11.384], [-8.348, -13.486, 11.474], [-4.659, -5.755, 11.603], [-10.811, -13.532, 11.623], [-3.071, -9.59, 11.834], [-6.612, -9.516, 13.035], [-0.385, -1.797, 13.243], [-4.494, -2.029, 13.497], [-4.737, -11.816, 13.661], [-7.127, -13.81, 13.492], [-6.52, -4.357, 13.934], [-9.132, -6.69, 14.179], [-4.188, -7.509, 14.181], [-9.958, -15.006, 14.312], [-9.703, -11.946, 15.261], [-3.806, -4.481, 15.567], [-8.272, -9.215, 15.482], [-2.412, -1.67, 15.527], [-5.675, -10.6, 16.254], [-4.72, -14.394, 16.068], [-7.578, -3.018, 16.476], [-6.425, -6.717, 16.233], [-7.37, -13.055, 17.002], [-1.551, -5.604, 17.01], [-4.815, -0.467, 16.945], [-2.998, -8.434, 17.162], [-3.402, -11.575, 17.866], [-5.334, -4.072, 18.012], [-8.131, -10.348, 18.618], [-2.412, -2.559, 18.614], [-7.61, -0.536, 18.627], [-5.728, -8.284, 18.672], [-9.462, -13.567, 19.425], [-3.676, -5.959, 19.537], [-5.607, -13.507, 19.448], [-7.527, -5.89, 19.552], [-3.704, -0.477, 20.332], [-9.577, -8.299, 20.364], [-4.268, -10.265, 20.413], [-6.122, -2.472, 20.374], [-7.28, -11.67, 21.272], [-1.517, -3.938, 21.118], [-6.918, -8.44, 21.803], [-0.968, -0.637, 21.81], [-3.433, -13.162, 21.948], [-5.435, -5.504, 22.097]]}}, {"contact_face": "(100)", "contact_strains_percent": [-5.5, -5.5], "area_angstrom2": 74.0, "formula": "La19Se23Si85", "electron_barrier_eV": 0.13, "hole_barrier_eV": 0.99, "interface_energy_J_per_m2": 0.96, "k_mesh": [4, 4, 1], "largest_force_eV_per_angstrom": 0.101, "relaxation_settled": true, "thickest_mixed_layer_angstrom": 0.0, "contact_atoms": 42, "contact_atoms_over_3.6_angstrom_from_the_semiconductors": 31, "structure_from_the_learned_potential": {"lattice_angstrom": [[3.846, 7.693, 0.0], [-7.693, 3.846, 0.0], [-1.715, 1.764, 38.418]], "species": ["Se", "Se", "La", "Se", "Se", "La", "La", "Se", "Se", "La", "Si", "Si", "Si", "Si", "Si", "Si", "Si", "Si", "Si", "Si", "Si", "Si", "Si", "Si", "Si", "Si", "Si", "Si", "Si", "Si", "Si", "Si", "Si", "Si", "Si", "Si", "Si", "Si", "Si", "Si", "Si", "Si", "Si", "Si", "Si", "Si", "Si", "Si", "Si", "Si", "Si", "Si", "Si", "Si", "Si", "Si", "Si", "Si", "Si", "Si", "Si", "Si", "Si", "Si", "Si", "Si", "Si", "Si", "Si", "Si", "Si", "Si", "Si", "Si", "Si", "Si", "Si", "Si", "Si", "Si", "Si", "Si", "Si", "Si", "Si", "Si", "Si", "Si", "Si", "Si", "Si", "Si", "Si", "Si", "Si", "La", "La", "Se", "La", "Se", "Se", "La", "Se", "Se", "La", "La", "Se", "Se", "La", "Se", "Se", "La", "La", "Se", "Se", "La", "Se", "Se", "La", "La", "Se", "Se", "La", "Se", "Se", "La", "La"], "cartesian_positions_angstrom": [[-0.924, 4.609, -15.547], [-3.212, 7.256, -15.548], [1.784, 3.959, -14.537], [-6.66, 5.061, -15.088], [2.362, 6.772, -15.052], [-1.54, 1.924, -13.811], [-2.784, 10.051, -13.703], [-4.047, 3.847, -13.513], [-0.334, 8.181, -13.388], [-2.001, 5.872, -12.882], [-4.492, 7.707, -11.689], [0.533, 3.8, -11.658], [3.245, 7.725, -11.53], [0.789, 7.717, -11.319], [-3.185, 3.733, -11.292], [-3.981, 9.58, -10.28], [0.098, 5.695, -10.257], [-3.907, 5.792, -10.265], [-0.017, 1.95, -10.232], [0.056, 9.563, -10.078], [-1.915, 5.82, -8.94], [-1.996, 9.59, -8.918], [-5.795, 5.7, -8.86], [1.92, 5.767, -8.77], [-1.868, 1.997, -8.747], [-1.925, 7.698, -7.518], [-5.777, 3.798, -7.501], [-1.916, 3.935, -7.472], [-5.776, 7.646, -7.486], [1.942, 7.716, -7.446], [-0.008, 7.701, -6.127], [-3.852, 3.85, -6.13], [-3.842, 7.682, -6.133], [-7.676, 3.839, -6.108], [0.003, 3.855, -6.116], [0.0, 9.616, -4.76], [-3.846, 5.77, -4.76], [-3.846, 9.616, -4.76], [0.0, 1.923, -4.76], [0.0, 5.77, -4.76], [1.923, 5.77, -3.4], [-1.923, 1.923, -3.4], [-1.923, 5.77, -3.4], [-1.923, 9.616, -3.4], [-5.77, 5.77, -3.4], [1.923, 7.693, -2.04], [-1.923, 3.846, -2.04], [-1.923, 7.693, -2.04], [-5.77, 3.846, -2.04], [-5.77, 7.693, -2.04], [-3.846, 7.693, -0.68], [-7.693, 3.846, -0.68], [0.0, 3.846, -0.68], [0.0, 7.693, -0.68], [-3.846, 3.846, -0.68], [-3.846, 9.616, 0.68], [0.0, 1.923, 0.68], [0.0, 5.77, 0.68], [0.0, 9.616, 0.68], [-3.846, 5.77, 0.68], [-1.923, 5.77, 2.04], [-1.923, 9.616, 2.04], [-5.77, 5.77, 2.04], [1.923, 5.77, 2.04], [-1.923, 1.923, 2.04], [-1.923, 7.693, 3.4], [-5.77, 3.846, 3.4], [-5.77, 7.693, 3.4], [1.923, 7.693, 3.4], [-1.923, 3.846, 3.4], [0.0, 3.846, 4.76], [0.0, 7.693, 4.76], [-3.846, 3.846, 4.76], [-3.846, 7.693, 4.76], [-3.846, 11.539, 4.76], [-0.074, 5.768, 6.101], [0.092, 9.615, 6.113], [-3.912, 5.774, 6.124], [-3.791, 9.61, 6.101], [-0.02, 1.923, 6.176], [1.906, 5.76, 7.343], [-1.808, 9.59, 7.416], [-2.015, 5.76, 7.483], [-5.805, 5.762, 7.546], [-1.912, 1.956, 7.634], [-5.654, 3.766, 8.828], [1.853, 3.943, 8.809], [-1.872, 7.691, 8.812], [1.838, 7.553, 8.847], [-2.045, 3.966, 9.011], [-3.788, 10.731, 9.856], [-3.838, 8.288, 9.986], [0.004, 4.477, 10.248], [-0.049, 7.048, 10.257], [-4.0, 3.875, 10.516], [-1.865, 1.864, 11.279], [-5.391, 6.471, 11.898], [-7.177, 4.052, 11.974], [-1.985, 9.025, 12.223], [-2.785, 6.317, 13.295], [-4.808, 8.975, 13.406], [0.062, 5.734, 13.194], [0.655, 8.54, 13.903], [-0.586, 3.026, 13.991], [3.409, 7.732, 14.857], [-3.34, 3.808, 14.846], [-1.929, 9.854, 15.482], [-5.677, 5.487, 15.577], [-3.821, 7.683, 16.003], [-1.651, 5.837, 16.568], [1.715, 5.71, 16.601], [0.056, 8.147, 17.149], [0.007, 3.399, 17.148], [-0.831, 0.661, 17.911], [-2.968, 3.21, 17.867], [-5.739, 3.86, 18.409], [-2.551, 8.769, 18.874], [-5.07, 6.634, 18.899], [2.398, 5.748, 19.637], [-2.325, 5.806, 19.625], [-0.032, 4.08, 20.149], [0.089, 7.469, 20.136], [-1.899, 1.922, 20.725], [-7.402, 3.91, 21.275], [-4.07, 3.804, 21.287], [-5.696, 6.271, 21.95], [-1.931, 9.132, 21.965]]}, "structure_relaxed_in_r2scan": {"lattice_angstrom": [[3.846, 7.693, 0.0], [-7.693, 3.846, 0.0], [-1.689, 1.76, 38.417]], "species": ["Se", "Se", "La", "Se", "Se", "La", "La", "Se", "Se", "La", "Si", "Si", "Si", "Si", "Si", "Si", "Si", "Si", "Si", "Si", "Si", "Si", "Si", "Si", "Si", "Si", "Si", "Si", "Si", "Si", "Si", "Si", "Si", "Si", "Si", "Si", "Si", "Si", "Si", "Si", "Si", "Si", "Si", "Si", "Si", "Si", "Si", "Si", "Si", "Si", "Si", "Si", "Si", "Si", "Si", "Si", "Si", "Si", "Si", "Si", "Si", "Si", "Si", "Si", "Si", "Si", "Si", "Si", "Si", "Si", "Si", "Si", "Si", "Si", "Si", "Si", "Si", "Si", "Si", "Si", "Si", "Si", "Si", "Si", "Si", "Si", "Si", "Si", "Si", "Si", "Si", "Si", "Si", "Si", "Si", "La", "La", "Se", "La", "Se", "Se", "La", "Se", "Se", "La", "La", "Se", "Se", "La", "Se", "Se", "La", "La", "Se", "Se", "La", "Se", "Se", "La", "La", "Se", "Se", "La", "Se", "Se", "La", "La"], "cartesian_positions_angstrom": [[-0.951, 4.586, -15.481], [-3.238, 7.276, -15.518], [1.768, 3.978, -14.462], [-6.662, 5.079, -15.085], [2.333, 6.791, -15.065], [-1.542, 1.964, -13.786], [-2.85, 10.036, -13.675], [-4.087, 3.825, -13.488], [-0.335, 8.165, -13.392], [-2.049, 5.907, -12.9], [-4.546, 7.71, -11.665], [0.584, 3.787, -11.634], [3.205, 7.723, -11.508], [0.798, 7.724, -11.286], [-3.11, 3.719, -11.286], [-3.958, 9.578, -10.288], [0.101, 5.684, -10.261], [-3.892, 5.778, -10.264], [-0.038, 1.941, -10.242], [0.055, 9.581, -10.072], [-1.912, 5.814, -8.931], [-1.994, 9.596, -8.908], [-5.799, 5.69, -8.88], [1.937, 5.763, -8.777], [-1.862, 1.99, -8.739], [-1.922, 7.698, -7.517], [-5.773, 3.805, -7.498], [-1.914, 3.928, -7.467], [-5.775, 7.638, -7.497], [1.944, 7.71, -7.445], [-0.007, 7.699, -6.127], [-3.849, 3.851, -6.129], [-3.845, 7.682, -6.137], [-7.675, 3.84, -6.107], [0.009, 3.854, -6.116], [0.0, 9.616, -4.76], [-3.846, 5.77, -4.76], [-3.846, 9.616, -4.76], [0.0, 1.923, -4.76], [0.0, 5.77, -4.76], [1.923, 5.77, -3.4], [-1.923, 1.923, -3.4], [-1.923, 5.77, -3.4], [-1.923, 9.616, -3.4], [-5.77, 5.77, -3.4], [1.923, 7.693, -2.04], [-1.923, 3.846, -2.04], [-1.923, 7.693, -2.04], [-5.77, 3.846, -2.04], [-5.77, 7.693, -2.04], [-3.846, 7.693, -0.68], [-7.693, 3.846, -0.68], [0.0, 3.846, -0.68], [0.0, 7.693, -0.68], [-3.846, 3.846, -0.68], [-3.846, 9.616, 0.68], [0.0, 1.923, 0.68], [0.0, 5.77, 0.68], [0.0, 9.616, 0.68], [-3.846, 5.77, 0.68], [-1.923, 5.77, 2.04], [-1.923, 9.616, 2.04], [-5.77, 5.77, 2.04], [1.923, 5.77, 2.04], [-1.923, 1.923, 2.04], [-1.923, 7.693, 3.4], [-5.77, 3.846, 3.4], [-5.77, 7.693, 3.4], [1.923, 7.693, 3.4], [-1.923, 3.846, 3.4], [0.0, 3.846, 4.76], [0.0, 7.693, 4.76], [-3.846, 3.846, 4.76], [-3.846, 7.693, 4.76], [-3.846, 11.539, 4.76], [-0.072, 5.768, 6.108], [0.092, 9.617, 6.107], [-3.903, 5.774, 6.12], [-3.796, 9.611, 6.097], [-0.024, 1.922, 6.168], [1.908, 5.759, 7.354], [-1.816, 9.589, 7.397], [-2.014, 5.77, 7.492], [-5.803, 5.762, 7.53], [-1.912, 1.957, 7.621], [-5.653, 3.767, 8.801], [1.857, 3.934, 8.809], [-1.88, 7.712, 8.807], [1.833, 7.559, 8.864], [-2.062, 3.957, 9.0], [-3.778, 10.727, 9.827], [-3.825, 8.317, 9.972], [0.002, 4.49, 10.229], [-0.073, 7.032, 10.237], [-4.022, 3.866, 10.474], [-1.854, 1.924, 11.316], [-5.388, 6.499, 11.847], [-7.17, 4.046, 11.98], [-1.955, 9.026, 12.225], [-2.794, 6.274, 13.314], [-4.806, 8.987, 13.424], [0.067, 5.74, 13.09], [0.654, 8.534, 13.88], [-0.565, 3.037, 13.976], [3.408, 7.734, 14.868], [-3.326, 3.807, 14.906], [-1.911, 9.847, 15.505], [-5.693, 5.489, 15.636], [-3.814, 7.685, 16.024], [-1.652, 5.839, 16.605], [1.73, 5.711, 16.621], [0.077, 8.153, 17.129], [-0.001, 3.394, 17.141], [-0.829, 0.649, 17.968], [-2.961, 3.217, 17.915], [-5.738, 3.858, 18.435], [-2.539, 8.773, 18.834], [-5.08, 6.641, 18.883], [2.415, 5.727, 19.696], [-2.33, 5.832, 19.667], [-0.029, 4.075, 20.152], [0.088, 7.476, 20.139], [-1.895, 1.926, 20.732], [-7.4, 3.898, 21.278], [-4.07, 3.818, 21.26], [-5.686, 6.277, 21.972], [-1.941, 9.114, 21.981]]}}], "notes_on_the_results": {"notes": ["at electron barriers under 0.11 eV the Fermi level is inside r²SCAN's own conduction band, whose electrons may hold the barrier up", "the search could add or remove atoms at the chemical potentials given, as if from a reservoir, and the interface energy includes what that gained; had the two crystals been their only source, with pure elements left over, the same cells would give 1.41 J/m², or less if those elements reacted in turn"]}, "run_times": ["structure search with the learned potential PET-MAD, 2 runs (127 to 211 atoms): 761 to 841 s each on 16 vCPUs (AMD EPYC).", "r²SCAN relaxation in our DFT code, 2 runs (127 to 211 atoms): 78 to 210 s each on 16 vCPUs (AMD EPYC).", "r²SCAN single point in our DFT code (211 atoms): 1,184 s on 16 vCPUs (AMD EPYC).", "r²SCAN single point in our DFT code (127 atoms): 135 s on 16 vCPUs (Intel Xeon)."]}